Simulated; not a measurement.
{"formula": "FeCo2Zn", "space_group": "P4/mmm", "property": "plasma frequency and Fermi velocity", "method": {"name": "r²SCAN", "program": "The DFT code and BoltzTraP2 26.3.1", "known_error": "In our tests on 28 metals, its plasma frequencies missed the measured ones by 13% in the median and were mostly too high, most of all in the magnets Fe and FeSn, at 1.7 and 2.6 times the measured."}, "notes": ["BoltzTraP2 interpolated the bands from 384 irreducible k-points. The sums over the Fermi surface are at 300 K, without spin–orbit coupling. The plasma frequency is Drude's, unscreened. All electrons are taken to have one mean free path λ, which isn't calculated. Correlations that make electrons heavier are left out.", "These are the figures of the magnetic order that is given, and can change much with that order.", "The remaining notes are on the crystal's structure and ground state.", "r²SCAN puts the magnetic metals Cr, Fe and Co too low in energy beside many of their compounds, so one that has been made can seem unstable, most of all where that element is among its competing phases.", "r²SCAN can give a metal moments that are too large, or that the real one lacks, and can choose the wrong order."], "structure": {"cell": {"a": 3.93, "c": 3}, "sites": [["Fe", "1a", 0, 0, 0], ["Co", "2e", 0, 0.5, 0.5], ["Zn", "1c", 0.5, 0.5, 0]], "relaxed_in": "r²SCAN", "starting_structure": "a calculated one from the Alexandria database"}, "values": {"plasma_frequency_eV": 5.83, "rms_fermi_velocity_1e5_m_per_s": 6.25, "resistivity_times_mean_free_path_1e-16_ohm_m2": 11.5, "lowest_plasma_frequency_eV": 5.34, "highest_plasma_frequency_eV": 6.06, "resistivity_times_mean_free_path_along_best_axis_1e-16_ohm_m2": 10.7, "resistivity_times_mean_free_path_along_worst_axis_1e-16_ohm_m2": 13.7, "spin_polarisation_of_current_percent": 79}, "ground_state": {"method": "r²SCAN", "program": "dft", "energy_above_hull_meV_per_atom": 100, "magnetic_order": "ferromagnetic"}, "notes_on_the_results": {"notes": ["The plasma frequency is 6.06 eV in the ab plane and 5.34 along c, with a root mean square of 5.83.", "The resistivity times λ is 10.7 × 10⁻¹⁶ Ω m² in the ab plane and 13.7 along c, with a harmonic mean of 11.5.", "The mean plasma frequency is 5.52 eV for the majority spin and 1.87 eV for the minority spin, which add in squares. In these sums the two spins have 0.13 and 0.26 states per eV and atom, with root-mean-square velocities of 10.3 and 2.45 × 10⁵ m/s. With one relaxation time, the current's spin polarisation is 79%, in favour of the majority spin.", "The remaining notes are on the crystal's structure and ground state.", "Another structure of this formula, one built by analogy with a form of FeRh₂Zn, in space group Fm-3m, lies 12 meV per atom below the crystal."]}, "run_times": {"this_property": ["r²SCAN single point with band energies (4 atoms, 4,320 k-points, bands at 164 k-points, spin-polarised): 74 s on 4 vCPUs (Intel Xeon).", "r²SCAN single point with band energies, 2 runs (4 atoms, 4,320 k-points, spin-polarised): 15 s (bands at 320 k-points) and 22 s (bands at 384 k-points) on 16 vCPUs (Intel Xeon).", "BoltzTraP2, band interpolation and Boltzmann transport, 2 runs (4 atoms, 9 bands): 16 s (164 irreducible k-points) and 17 s (384 irreducible k-points) on 4 vCPUs (Intel Xeon).", "Together these used 17 vCPU-minutes."]}}